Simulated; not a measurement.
{"formula": "FrFe2F6", "space_group": "I4_1/amd", "property": "band gap", "method": {"name": "HSE06, without phonons or spin–orbit coupling", "program": "dft", "known_error": "In our tests HSE06 left no gap in two magnets that are measured to have one of about 1 eV or more."}, "notes": ["The calculation keeps the crystal's symmetry, so it could miss a gap that needs orbitals or charges to order, or atoms to pair.", "The remaining notes are on the crystal's structure and ground state.", "Nearly all the compounds of Fr from which the hull is built are copies of like elements' compounds, so a missing competing phase is likelier than usual.", "r²SCAN+U can choose the wrong magnetic order, or give one to a crystal that really has none.", "With a U, an order of the d orbitals can distort a crystal far more than it really does."], "caution": "The crystal's structure or ground state is in some doubt; see the notes after the results.", "structure": {"origin_choice": 2, "cell": {"a": 7.43, "c": 10.623}, "sites": [["Fr", "4a", 0, 0.75, 0.125], ["Fe", "8d", 0, 0, 0.5], ["F", "8e", 0, 0.25, 0.1829], ["F", "16g", 0.3095, 0.5595, 0.875]], "relaxed_in": "r²SCAN+U (U = 2.5 eV on Fe)", "starting_structure": "a guess, made by putting other elements into another crystal's structure, with its cell estimated from like compounds, by learned potentials and a fit to DFT's volumes"}, "values": {"band_gap_eV": 0.0, "sizes_of_the_largest_moments_within_atomic_spheres_μB": {"Fe": 3.84, "F": 0.11}}, "ground_state": {"method": "r²SCAN+U", "program": "dft", "energy_above_hull_meV_per_atom": 14, "band_gap_eV": 0.0, "band_gap_with_spin_orbit_eV": 0.0, "magnetic_order": "antiferromagnetic"}, "notes_on_the_results": {"notes": ["The bands touch, cross or nearly do, so any gap is under 0.05 eV.", "The band edges aren't followed once the gap has closed, so how far the bands overlap or have crossed is unknown.", "The remaining notes are on the crystal's structure and ground state.", "The crystal's structure is within 0.1 Å of space group Fd-3m.", "The crystal's relaxation began in space group Fd-3m with 18 atoms in the primitive cell, and didn't keep that symmetry.", "The crystal lies 14 meV per atom above another structure of this formula, one built by analogy with a form of CsFe₂F₆, in space group Pnma.", "The crystal comes out as a metal with its U, which suits insulators: a U favours moments, and an order of charges or orbitals that would open a gap can be missed."]}, "run_times": {"this_property": ["HSE06 single point with band energies, 2 runs (18 atoms, 3×3×3 k-mesh, bands at 9 k-points, spin-polarised): 31 to 36 s each on 32 vCPUs.", "PBEsol+U single point, 2 runs (18 atoms, 2×2×2 k-mesh, spin-polarised): 10 to 15 s each on 4 vCPUs (AMD EPYC).", "PBEsol+U search for the lowest filling of the orbitals (18 atoms, 2×2×2 k-mesh, spin-polarised, light settings): 83 s on 4 vCPUs (AMD EPYC).", "Together these used 43 vCPU-minutes."]}}